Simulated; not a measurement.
{"formula": "MnRuRhSn", "space_group": "F-43m", "property": "relaxed structure and formation energy", "method": {"name": "r²SCAN", "program": "dft", "known_error": "On magnetic metals in our tests, it missed measured formation enthalpies by 0.08 eV per atom and volumes by 2% on average. Its competing phases and elements may have used any of our builds. Put on one zero, their energies agreed within 0.13 meV per atom in nine of ten, but about one magnetic run in fifty ended in another state."}, "notes": ["A learned potential took the relaxation's first steps, and DFT finished it. No distortion of lower symmetry was looked for, except any that an order of spins or orbitals brings, so the crystal may be unstable against one.", "The values with spin–orbit coupling rest on a further run, with no atom moved and the spins started along c. All the others leave it out.", "The hull is built from a list of measured and predicted phases of these elements, in the same method. Most of those were relaxed by a learned potential and then loosely by DFT, which in a few left the potential's cell as it was.", "In our tests the cohesive energies of 22 transition metals missed by 0.4 eV per atom on average, and a compound carries its elements' errors in proportion.", "The states at the Fermi level are averaged over about 0.1 eV.", "Our list of phases has no other structure of this formula, so none was compared.", "r²SCAN puts grey tin, the reference for Sn, about 0.1 eV per atom too far below white tin, the metal (against the real difference in Mehl et al., arXiv:2010.07168). So a metal's formation energy can be about 0.1 eV too high for each Sn atom, as our fit to measured intermetallics also finds, with a wide scatter. That changes its energy above the hull only where elemental Sn is a competing phase.", "r²SCAN can give a metal moments that are too large, or that the real one lacks, and can choose the wrong order."], "caution": "Some of these results are doubtful; see the notes after them.", "values": {"formation_energy_eV_per_atom": -0.397, "energy_above_hull_meV_per_atom": 11, "cohesive_energy_eV_per_atom": 4.95, "band_gap_eV": 0.0, "states_at_fermi_level_per_eV_per_atom": 0.52, "unenhanced_sommerfeld_coefficient_mJ_per_K2_per_mol_of_atoms": 1.22, "density_g_per_cm3": 10.35, "volume_Å3_per_atom": 15.15, "magnetic_order": "antiferromagnetic", "kind_of_order_is_decided_in_this_method": true, "net_moment_μB_per_formula_unit": 0.0, "formation_energy_with_spin_orbit_eV_per_atom": -0.394, "band_gap_with_spin_orbit_eV": 0.0, "states_at_fermi_level_with_spin_orbit_per_eV_per_atom": 0.52, "dimensions_of_bonding": 3, "is_polar": false, "nearest_neighbours_Å": {"Mn–Rh": 2.7, "Mn–Ru": 2.7, "Ru–Sn": 2.7}, "neighbours": {"Mn": "4 Ru at 2.70 Å, 4 Rh at 2.70 Å and 6 Sn at 3.12 Å", "Ru": "4 Mn at 2.70 Å, 4 Sn at 2.70 Å and 6 Rh at 3.12 Å", "Rh": "4 Mn at 2.70 Å, 4 Sn at 2.70 Å and 6 Ru at 3.12 Å", "Sn": "4 Ru at 2.70 Å, 4 Rh at 2.70 Å and 6 Mn at 3.12 Å"}, "lowest_mixture_of_other_formulas": [{"formula": "Rh2MnSn", "space_group": "Fm-3m", "share_of_atoms": 0.5, "formation_energy_eV_per_atom": -0.597, "structure_is_from": "the Materials Project"}, {"formula": "Ru2MnSn", "space_group": "Fm-3m", "share_of_atoms": 0.5, "formation_energy_eV_per_atom": -0.219, "structure_is_from": "the Materials Project"}], "energy_above_that_mixture_meV_per_atom": 11}, "structure": {"cell": {"a": 6.235}, "sites": [["Mn", "4a", 0, 0, 0], ["Ru", "4c", 0.25, 0.25, 0.25], ["Rh", "4d", 0.75, 0.75, 0.75], ["Sn", "4b", 0.5, 0.5, 0.5]], "relaxed_in": "r²SCAN", "before_relaxation": {"source": "a calculated one from the Alexandria database", "space_group": "F-43m", "cell": {"a": 6.268}, "sites": [["Mn", "4a", 0, 0, 0], ["Ru", "4c", 0.25, 0.25, 0.25], ["Rh", "4d", 0.75, 0.75, 0.75], ["Sn", "4b", 0.5, 0.5, 0.5]]}}, "notes_on_the_results": {"notes": ["The formation energy is relative to antiferromagnetic δ-Mn (lower in r²SCAN than its usual form), hcp Ru, fcc Rh and grey Sn.", "In its magnetic order, a distortion shifts atoms by up to 0.01 Å, which is averaged out in the structure that is given."]}, "run_times": {"relaxation_and_ground_state": ["The learned potential PET-OMat, first guess at the structure, which DFT may not use (4 atoms): 10 s on 4 vCPUs (AMD EPYC).", "r²SCAN single point, 6 runs (spin-polarised): from 5 s (4 atoms, 5×5×5 k-mesh) to 27 s (8 atoms, 512 k-points, light settings) on 4 vCPUs (AMD EPYC), summing to 79 s.", "r²SCAN single point, 2 runs (spin-polarised): 15 s (16 atoms, 256 k-points, light settings) and 20 s (8 atoms, 2,048 k-points) on 16 vCPUs (AMD EPYC).", "r²SCAN relaxation (4 atoms, 9×9×9 k-mesh, spin-polarised, 4 steps): 15 s on 4 vCPUs (AMD EPYC).", "r²SCAN relaxation, 3 runs (spin-polarised, 4 steps): from 6 s (8 atoms, 338 k-points) to 12 s (4 atoms, 16×16×16 k-mesh) on 16 vCPUs (AMD EPYC), summing to 29 s.", "r²SCAN single point with band energies (8 atoms, 2,048 k-points, bands at 180 k-points, spin-polarised): 33 s on 16 vCPUs (AMD EPYC).", "r²SCAN single point with density of states (8 atoms, 196 k-points, 1,568-point k-mesh for the density of states, spin-polarised): 16 s on 16 vCPUs (AMD EPYC).", "r²SCAN+SOC single point with density of states (8 atoms, 196 k-points, 1,568-point k-mesh for the density of states): 56 s on 16 vCPUs (AMD EPYC).", "Together these used 52 vCPU-minutes."]}}